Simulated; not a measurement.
{"material": "PtGe on GaAs(001)", "family": "semiconductors under one contact", "design": {"semiconductor": "GaAs", "face": "(001)", "contact": "PtGe"}, "name": "PtGe on GaAs(001)", "semiconductor": "GaAs", "semiconductor_face": "(001)", "contact": "PtGe", "contact_structure": "MnP type", "contact_space_group": "Pnma", "spin": "none, so any magnetic order is left out", "terminating_element": null, "segregated_element": null, "method": "Periodic cells of alternating semiconductor and contact, each with two interfaces and its own orientation of the contact, which takes the strain. The learned potential PET-MAD chose each cell's endings and arrangement. Our DFT code then relaxed all but the semiconductor's middle in r²SCAN (PAW, 480 eV). A barrier joins r²SCAN's Fermi level to the bulk's HSE06 band edges through the electrostatic potential in that middle, with spin–orbit coupling in the valence edge. It and the interface energy are means of the cell's two interfaces. The interface energy is against the bulk semiconductor and the strained contact, whose strain energy is the learned potential's, at the chemical potentials given, which are in the middle of any range that is left free, and against the pure element for any added atoms. That with no reservoir has each cell at the potentials that favour it least, of those that the two crystals allow. A relaxation has settled once its forces are under 0.12 eV/Å and the next step promises under 0.03 eV, or once they are under 0.35 eV/Å and two steps have gained under 0.03 eV.", "check_against_measurements": {"summary": "The calculated electron barriers were compared with 84 published values, for cleanly laid metals and a few silicides on 16 semiconductors, and their difference between two semiconductors under one contact was 0.42 eV off (root mean square), or 0.38 eV without two partly finished cases. Diamond, SiC, GaN and ZnO were then set aside, as their barriers had been 0.6 to 1.2 eV off in separate checks of changing the contact, and on the other eleven it was 0.30 eV off, against 0.58 eV for predicting none, with barriers that were 0.16 eV too low on average, and nearly 0.4 eV on ZnS, ZnTe and CdTe. The difference between two contacts on one III–V crystal was worse than predicting none, and so was that between two nitrides or other such compounds on Si or Ge. On Ge, counting a later comparison, six of the seven contacts that were calculated under 0.35 eV measure 0.49 to 0.60. The ordered alloys, InAs, GaSb, AlSb, AlP, BP, BAs, BeTe, CdSe, the polar faces of CdS, compound contacts on any of these but Si and Ge, hole barriers, interface energies and the effect of changing the face are unchecked.", "properties": {"electron barrier": {"bar": "missed, with an error in a change of 0.42 eV, against a bar of 0.40 and 1.50 for predicting no change, once two partly finished cases are counted", "least_change_taken_as_resolved": "0.45 eV"}}, "failed": {"a barrier's change between two contacts on one III–V crystal": "an error in a change of 0.22 eV, against a bar of 0.40 and 0.17 for predicting no change", "a barrier's change between two nitrides or other such compounds on Si or Ge": "an error in a change of 0.36 eV, against a bar of 0.40 and 0.26 for predicting no change"}}, "notes": ["with one cell, the barrier is that of the arrangement found, and another search could give a different one", "arsenic's chemical potential is against its layers as r²SCAN relaxed them, which lie much further apart than in grey arsenic", "every interface is clean and at 0 K; the search lets the outer 3 to 4 Å of each crystal mix, which for a reactive metal can take up most or all of the contact, as that may be only 11 Å thick", "the search is short and can miss the lowest arrangement, and the barriers have no image lowering or band bending", "the k-mesh is shifted to leave out the zone's centre, so states at a band's very edge aren't sampled; a negative barrier means that the Fermi level lies in the band, and its size is rough", "VASP supplied the band edges' small steps from the k-mesh to the true extrema, and the spin–orbit shift"], "electron_barrier_eV": 0.69, "hole_barrier_eV": 0.53, "hse06_band_gap_eV": 1.23, "interface_energy_J_per_m2": 0.66, "interface_energy_with_no_reservoir_J_per_m2": 1.35, "values_are": "means over the cells", "cells_without_a_result": 0, "barrier_standard_error_eV": 0.14, "barrier_standard_error_is": "from the 0.14 eV by which such a contact's cells usually scatter", "chemical_potentials_against_the_elements_eV": {"Ga": -0.45, "As": -0.45, "Pt": -0.47, "Ge": -0.47}, "cells": [{"contact_face": "(001)", "contact_strains_percent": [1.8, -1.8], "area_angstrom2": 64.3, "formula": "As36Ga42Ge30Pt36", "electron_barrier_eV": 0.69, "hole_barrier_eV": 0.53, "interface_energy_J_per_m2": 0.66, "k_mesh": [6, 2, 1], "largest_force_eV_per_angstrom": 0.106, "relaxation_settled": true, "thickest_mixed_layer_angstrom": 0.0, "contact_atoms": 66, "contact_atoms_over_3.6_angstrom_from_the_semiconductors": 44, "structure_from_the_learned_potential": {"lattice_angstrom": [[4.01, 4.01, 0.0], [-8.019, 8.019, 0.0], [5.075, -1.584, 44.465]], "species": ["Pt", "Pt", "Pt", "Ge", "Ge", "Ge", "Ge", "Ge", "Ge", "Pt", "Pt", "Pt", "Pt", "Pt", "Pt", "Ga", "Ga", "Ga", "Ga", "Ga", "As", "As", "As", "As", "Ga", "Ga", "Ga", "Ga", "As", "As", "As", "As", "Ga", "Ga", "Ga", "Ga", "As", "As", "As", "As", "Ga", "Ga", "Ga", "Ga", "As", "As", "As", "As", "Ga", "Ga", "Ga", "Ga", "As", "As", "As", "As", "Ga", "Ga", "Ga", "Ga", "As", "As", "As", "As", "Ga", "Ga", "Ga", "Ga", "As", "As", "As", "As", "Ga", "Ga", "Ga", "Ga", "As", "As", "As", "As", "Ga", "Ga", "Ga", "Ga", "As", "As", "As", "As", "Ga", "Ga", "Ga", "Ga", "Ga", "Pt", "Pt", "Pt", "Pt", "Pt", "Pt", "Ge", "Ge", "Ge", "Ge", "Ge", "Ge", "Pt", "Pt", "Pt", "Pt", "Pt", "Pt", "Ge", "Ge", "Ge", "Ge", "Ge", "Ge", "Pt", "Pt", "Pt", "Pt", "Pt", "Pt", "Ge", "Ge", "Ge", "Ge", "Ge", "Ge", "Pt", "Pt", "Pt", "Pt", "Pt", "Pt", "Ge", "Ge", "Ge", "Ge", "Ge", "Ge", "Pt", "Pt", "Pt"], "cartesian_positions_angstrom": [[-1.398, 7.601, -17.388], [-4.079, 10.292, -17.356], [1.321, 4.944, -17.274], [-1.204, 5.087, -16.676], [-4.035, 7.655, -16.612], [1.466, 2.433, -16.548], [-4.193, 4.804, -15.545], [-6.913, 7.404, -15.455], [-1.419, 2.132, -15.428], [-2.703, 8.942, -15.03], [0.05, 6.356, -14.858], [2.442, 3.773, -14.543], [-1.954, 4.335, -14.394], [0.796, 1.495, -14.272], [-4.746, 6.92, -14.258], [-2.24, 6.803, -13.821], [-4.734, 9.406, -13.602], [0.27, 4.144, -13.182], [-3.464, 3.728, -12.536], [3.684, 4.11, -12.402], [-4.085, 5.976, -11.708], [0.007, 2.221, -11.335], [-4.046, 10.019, -11.308], [0.102, 5.79, -11.248], [-2.084, 6.027, -10.08], [-5.943, 6.006, -10.018], [1.986, 2.013, -9.887], [-1.966, 2.002, -9.799], [-2.002, 8.006, -8.603], [-6.03, 7.989, -8.544], [-2.018, 4.074, -8.527], [2.04, 3.992, -8.436], [-4.004, 8.0, -7.14], [-0.02, 8.028, -7.12], [-0.009, 4.05, -7.081], [-7.984, 7.987, -7.05], [0.0, 2.017, -5.675], [0.002, 6.049, -5.662], [-4.011, 6.014, -5.665], [-4.009, 9.975, -5.666], [-6.015, 6.015, -4.253], [2.005, 2.005, -4.253], [2.005, 6.015, -4.253], [-2.005, 6.015, -4.253], [-6.015, 8.019, -2.835], [2.005, 4.01, -2.835], [-2.005, 4.01, -2.835], [-2.005, 8.019, -2.835], [-4.01, 4.01, -1.418], [-4.01, 8.019, -1.418], [4.01, 4.01, -1.418], [0.0, 4.01, -1.418], [-4.01, 6.015, 0.0], [-4.01, 10.024, 0.0], [0.0, 2.005, 0.0], [0.0, 6.015, 0.0], [2.005, 6.015, 1.418], [-2.005, 6.015, 1.418], [-6.015, 6.015, 1.418], [2.005, 2.005, 1.418], [-2.005, 4.01, 2.835], [-2.005, 8.019, 2.835], [-6.015, 8.019, 2.835], [2.005, 4.01, 2.835], [4.01, 4.01, 4.253], [0.0, 4.01, 4.253], [0.0, 8.019, 4.253], [-4.01, 8.019, 4.253], [-0.04, 2.005, 5.66], [0.001, 6.016, 5.666], [-3.962, 6.013, 5.664], [-4.024, 10.024, 5.672], [-1.973, 9.994, 7.046], [1.959, 2.01, 7.078], [-2.015, 2.019, 7.123], [-1.987, 6.012, 7.139], [-6.003, 7.984, 8.438], [1.928, 4.012, 8.527], [-1.97, 8.041, 8.536], [-1.999, 4.007, 8.591], [-4.016, 11.989, 9.798], [-4.017, 8.043, 9.875], [0.007, 7.949, 10.017], [-0.027, 4.089, 10.078], [0.219, 1.899, 11.242], [-4.015, 6.06, 11.293], [-4.238, 10.011, 11.334], [0.027, 6.09, 11.701], [-6.123, 6.358, 12.384], [2.275, 5.462, 12.52], [-6.174, 9.754, 13.185], [-3.402, 6.756, 13.586], [-0.823, 4.217, 13.829], [-0.913, 6.72, 14.236], [-3.541, 9.248, 14.233], [1.653, 3.966, 14.382], [-5.8, 7.576, 14.536], [-0.352, 1.944, 14.856], [-2.97, 4.713, 15.006], [-1.434, 8.894, 15.425], [-4.165, 11.444, 15.419], [1.195, 6.2, 15.534], [-4.459, 8.571, 16.521], [-1.672, 6.031, 16.591], [0.904, 3.215, 16.666], [-6.968, 8.705, 17.257], [-4.316, 6.092, 17.314], [-1.61, 3.405, 17.368], [-2.312, 8.091, 17.891], [-4.941, 10.699, 17.908], [0.381, 5.403, 17.954], [-3.757, 3.952, 18.596], [-6.413, 6.619, 18.587], [-1.064, 1.247, 18.582], [-3.538, 6.827, 19.691], [-6.212, 9.475, 19.682], [-0.868, 4.133, 19.72], [-0.989, 6.698, 20.365], [-3.646, 9.365, 20.357], [1.697, 4.014, 20.357], [-3.002, 4.706, 21.012], [-5.661, 7.37, 21.008], [-0.301, 2.004, 21.005], [-1.543, 8.811, 21.674], [-4.211, 11.475, 21.671], [1.141, 6.139, 21.652], [-1.735, 5.948, 22.773], [-4.399, 8.621, 22.774], [0.945, 3.257, 22.775], [-4.3, 6.064, 23.435], [-6.954, 8.716, 23.432], [-1.623, 3.388, 23.417], [-2.286, 8.061, 24.086], [-4.959, 10.733, 24.09], [0.389, 5.392, 24.06], [-3.751, 3.93, 24.74], [-6.404, 6.612, 24.766], [-1.058, 1.265, 24.726], [-3.546, 6.811, 25.859], [-6.196, 9.48, 25.864], [-0.87, 4.154, 25.838], [-1.008, 6.715, 26.542], [-3.615, 9.347, 26.537], [1.682, 4.022, 26.493]]}, "structure_relaxed_in_r2scan": {"lattice_angstrom": [[4.01, 4.01, 0.0], [-8.019, 8.019, 0.0], [5.084, -1.612, 44.366]], "species": ["Pt", "Pt", "Pt", "Ge", "Ge", "Ge", "Ge", "Ge", "Ge", "Pt", "Pt", "Pt", "Pt", "Pt", "Pt", "Ga", "Ga", "Ga", "Ga", "Ga", "As", "As", "As", "As", "Ga", "Ga", "Ga", "Ga", "As", "As", "As", "As", "Ga", "Ga", "Ga", "Ga", "As", "As", "As", "As", "Ga", "Ga", "Ga", "Ga", "As", "As", "As", "As", "Ga", "Ga", "Ga", "Ga", "As", "As", "As", "As", "Ga", "Ga", "Ga", "Ga", "As", "As", "As", "As", "Ga", "Ga", "Ga", "Ga", "As", "As", "As", "As", "Ga", "Ga", "Ga", "Ga", "As", "As", "As", "As", "Ga", "Ga", "Ga", "Ga", "As", "As", "As", "As", "Ga", "Ga", "Ga", "Ga", "Ga", "Pt", "Pt", "Pt", "Pt", "Pt", "Pt", "Ge", "Ge", "Ge", "Ge", "Ge", "Ge", "Pt", "Pt", "Pt", "Pt", "Pt", "Pt", "Ge", "Ge", "Ge", "Ge", "Ge", "Ge", "Pt", "Pt", "Pt", "Pt", "Pt", "Pt", "Ge", "Ge", "Ge", "Ge", "Ge", "Ge", "Pt", "Pt", "Pt", "Pt", "Pt", "Pt", "Ge", "Ge", "Ge", "Ge", "Ge", "Ge", "Pt", "Pt", "Pt"], "cartesian_positions_angstrom": [[-1.386, 7.624, -17.343], [-4.075, 10.348, -17.253], [1.307, 4.991, -17.229], [-1.262, 5.08, -16.663], [-3.994, 7.697, -16.6], [1.411, 2.453, -16.523], [-4.2, 4.809, -15.545], [-6.853, 7.478, -15.393], [-1.45, 2.179, -15.444], [-2.736, 8.996, -14.969], [0.043, 6.322, -14.85], [2.489, 3.743, -14.592], [-1.986, 4.361, -14.37], [0.705, 1.594, -14.173], [-4.674, 6.893, -14.232], [-2.173, 6.864, -13.812], [-4.802, 9.363, -13.575], [0.245, 4.177, -13.171], [-3.457, 3.73, -12.518], [3.65, 4.08, -12.398], [-4.097, 5.963, -11.667], [0.028, 2.22, -11.362], [-4.053, 9.998, -11.298], [0.116, 5.781, -11.222], [-2.086, 6.003, -10.088], [-5.939, 5.996, -10.02], [1.987, 2.0, -9.886], [-1.966, 1.983, -9.806], [-2.001, 7.991, -8.596], [-6.018, 7.976, -8.532], [-2.016, 4.058, -8.522], [2.048, 3.978, -8.433], [-3.996, 8.001, -7.137], [-0.018, 8.005, -7.12], [-0.005, 4.035, -7.088], [-7.979, 7.985, -7.049], [0.002, 2.008, -5.678], [-0.004, 6.026, -5.667], [-4.012, 6.006, -5.692], [-3.999, 9.985, -5.667], [-6.015, 6.015, -4.253], [2.005, 2.005, -4.253], [2.005, 6.015, -4.253], [-2.005, 6.015, -4.253], [-6.015, 8.019, -2.835], [2.005, 4.01, -2.835], [-2.005, 4.01, -2.835], [-2.005, 8.019, -2.835], [-4.01, 4.01, -1.418], [-4.01, 8.019, -1.418], [4.01, 4.01, -1.418], [0.0, 4.01, -1.418], [-4.01, 6.015, 0.0], [-4.01, 10.024, 0.0], [0.0, 2.005, 0.0], [0.0, 6.015, 0.0], [2.005, 6.015, 1.418], [-2.005, 6.015, 1.418], [-6.015, 6.015, 1.418], [2.005, 2.005, 1.418], [-2.005, 4.01, 2.835], [-2.005, 8.019, 2.835], [-6.015, 8.019, 2.835], [2.005, 4.01, 2.835], [4.01, 4.01, 4.253], [0.0, 4.01, 4.253], [0.0, 8.019, 4.253], [-4.01, 8.019, 4.253], [-0.015, 2.009, 5.668], [0.006, 6.017, 5.692], [-3.972, 6.005, 5.668], [-4.015, 10.023, 5.679], [-1.973, 9.988, 7.051], [1.976, 2.013, 7.089], [-1.994, 2.025, 7.122], [-1.989, 6.004, 7.139], [-5.988, 7.98, 8.436], [1.949, 4.024, 8.526], [-1.964, 8.027, 8.534], [-1.982, 4.009, 8.598], [-3.996, 11.994, 9.808], [-4.008, 8.044, 9.887], [0.014, 7.952, 10.026], [0.002, 4.098, 10.094], [0.223, 1.895, 11.227], [-3.995, 6.068, 11.305], [-4.233, 10.004, 11.362], [0.043, 6.111, 11.674], [-6.099, 6.378, 12.407], [2.275, 5.456, 12.521], [-6.187, 9.786, 13.173], [-3.36, 6.806, 13.589], [-0.86, 4.172, 13.828], [-0.884, 6.675, 14.236], [-3.597, 9.32, 14.198], [1.648, 3.994, 14.382], [-5.758, 7.549, 14.594], [-0.303, 1.958, 14.864], [-2.992, 4.74, 14.984], [-1.468, 8.852, 15.406], [-4.189, 11.476, 15.461], [1.204, 6.206, 15.559], [-4.463, 8.613, 16.541], [-1.688, 5.996, 16.609], [0.934, 3.268, 16.679], [-7.004, 8.712, 17.254], [-4.356, 6.085, 17.268], [-1.609, 3.382, 17.364], [-2.342, 8.062, 17.874], [-4.965, 10.68, 17.961], [0.348, 5.401, 17.999], [-3.74, 3.987, 18.602], [-6.411, 6.64, 18.599], [-1.047, 1.275, 18.617], [-3.566, 6.808, 19.662], [-6.228, 9.454, 19.687], [-0.886, 4.116, 19.728], [-0.991, 6.743, 20.32], [-3.63, 9.371, 20.327], [1.696, 4.06, 20.336], [-2.977, 4.726, 21.024], [-5.634, 7.377, 21.025], [-0.268, 2.027, 21.042], [-1.563, 8.796, 21.662], [-4.241, 11.45, 21.643], [1.094, 6.135, 21.642], [-1.723, 5.976, 22.737], [-4.369, 8.644, 22.747], [0.96, 3.307, 22.759], [-4.312, 6.041, 23.377], [-6.973, 8.687, 23.356], [-1.649, 3.366, 23.356], [-2.288, 8.036, 24.078], [-4.985, 10.723, 24.069], [0.338, 5.4, 24.062], [-3.73, 3.959, 24.722], [-6.384, 6.629, 24.714], [-1.046, 1.283, 24.661], [-3.566, 6.796, 25.803], [-6.22, 9.453, 25.776], [-0.905, 4.135, 25.779], [-0.986, 6.747, 26.516], [-3.598, 9.366, 26.434], [1.688, 4.047, 26.386]]}}], "notes_on_the_results": {"notes": ["the search could add or remove atoms at the chemical potentials given, as if from a reservoir, and the interface energy includes what that gained; had the two crystals been their only source, with pure elements left over, the same cells would give 1.35 J/m², or less if those elements reacted in turn", "the calculated gap is 0.2 to 0.4 eV narrower than the measured one"]}, "run_times": ["structure search with the learned potential PET-MAD (144 atoms): 641 s on 16 vCPUs (AMD EPYC).", "r²SCAN relaxation in our DFT code (144 atoms): 240 s on 16 vCPUs (AMD EPYC).", "r²SCAN single point in our DFT code (144 atoms): 1,351 s on 16 vCPUs (Intel Xeon)."]}